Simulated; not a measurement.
{"formula": "LaAu(CO3)2", "space_group": "C2/c", "property": "refractive index and optical absorption", "method": {"name": "r²SCAN by independent particles, moved to HSE06's gap, without excitons, local fields, phonons or spin–orbit coupling", "program": "dft", "known_error": "In our tests on 54 crystals with direct gaps over 1.2 eV, it missed the refractive index measured below the gap by 3% on average, while Abbe numbers were about a quarter too high, and absorption near the edge was often only half the measured."}, "notes": ["The remaining notes are on the crystal's structure and ground state.", "In our tests on compounds of Rh, Ir, Pd, Pt or Au with oxygen or a halogen, the gap in r²SCAN was typically 30 to 50% narrower than HSE06's, which may itself be too wide.", "With spin–orbit coupling a gap in r²SCAN is usually too narrow, so it needn't be nearer the real one than the gap without."], "caution": "Some of these results are doubtful; see the notes after them.", "structure": {"cell": {"a": 9.75, "b": 9.218, "c": 7.805, "beta": 124.48}, "sites": [["La", "4e", 0, 0.0831, 0.25], ["Au", "4e", 0, 0.5907, 0.25], ["C", "8f", 0.24, 0.3646, 0.205], ["O", "8f", 0.1239, 0.0923, 0.6278], ["O", "8f", 0.1446, 0.2748, 0.2062], ["O", "8f", 0.2141, 0.4241, 0.0366]], "relaxed_in": "r²SCAN", "starting_structure": "a calculated one from the Alexandria database"}, "values": {"refractive_index_at_long_wavelengths": 1.8, "electronic_permittivity": 3.23, "refractive_index_at_589_nm": 1.83, "refractive_index_at_589_nm_by_polarisation": {"along b": 1.78, "at 12° from a": 1.81, "at 47° from c": 1.88}, "birefringence_at_long_wavelengths": 0.1, "birefringence_at_589_nm": 0.106, "abbe_number": 39, "onset_of_direct_absorption_at_1_per_μm_eV": 5.46, "onset_above_band_gap_eV": 0.27, "onset_of_direct_absorption_at_10_per_μm_eV": 5.63, "direct_absorption_at_589_nm_per_μm": 0, "efficiency_of_an_ideal_solar_cell_0.5_μm_thick_by_direct_absorption_percent": 0.0}, "ground_state": {"method": "r²SCAN", "program": "dft", "energy_above_hull_meV_per_atom": 64, "magnetic_order": "none"}, "notes_on_the_results": {"notes": ["Every transition is moved up by 0.92 eV, which makes the least direct gap 5.20 eV, as in HSE06. That is also its band gap.", "The transition across r²SCAN's least direct gap, at Γ, is weak: its Kane energy 2|p|²/m is 0.03 eV, as a mean over polarisations. The first transition at that point whose mean Kane energy is 1 eV or more lies 1.63 eV higher.", "Some polarisation reaches 1 per μm at 5.35 eV, and at 5.58 eV all of them do, a spread of 0.22 eV. The first polarisation lies along b and the last at 54° from c, 90° apart.", "Up to 12 eV, the mean ε₂, smoothed by 0.1 eV, has a peak of 5.6 at 8.3 eV.", "Local fields, which are strong in a molecule or a molecular ion, would lower the index most along its bonds, and can halve the birefringence, though they hardly changed a carbonate's. If p, d or f levels of Au form a band edge, spin–orbit coupling mixes them, which can brighten a weak or forbidden transition, though not one that parity forbids, and can shrink the spread between polarisations. r²SCAN misplaces the f levels of La, so the transitions from or to them are unreliable.", "Spin–orbit coupling, which is left out, narrows the least direct gap by 0.21 eV, and may move the onsets by as much.", "The onsets share the error of HSE06's gap. In our tests on crystals other than halides to which it gave 4 to 6 eV, HSE06 missed 14 measured band gaps by 0.4 eV on average, nearly always too narrow, and 28 edges of absorption by as much, either way."]}, "run_times": {"this_property": ["HSE06 single point with band energies (20 atoms, 16 k-points, bands at 2 k-points): 14 s on 16 vCPUs (AMD EPYC).", "r²SCAN single point with independent-particle optics (20 atoms, 60 k-points, 160 bands, k·p interpolation between the k-points): 81 s on 4 vCPUs (AMD EPYC).", "r²SCAN single point with independent-particle optics (20 atoms, 60 k-points, 1 k-point for the optics, 60 empty bands): 25 s on 4 vCPUs (AMD EPYC).", "Together these used 11 vCPU-minutes."]}}